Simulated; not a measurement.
{"formula": "Ce2RhIr", "space_group": "P2_1/m", "property": "Bader charges", "method": {"name": "r²SCAN, with Bader's analysis of the density", "program": "our DFT code", "known_error": "In our tests on over 100 crystals, our DFT code's and VASP's mean charges of an element differed by 0.01 e in the median, and by about 0.3 e at most, in perchlorates, where our DFT code's match a calculation with all the electrons."}, "notes": ["A Bader charge is not an oxidation state: in a salt it's usually smaller, and in an alloy it also counts how the atoms share the space.", "Our own script averages the atoms' charges, and gives any maximum of the density on a bond between two like atoms of a non-metal or metalloid to those atoms.", "Electrons between the atoms, as in an electride, count as an atom's unless the density has a maximum there.", "The values leave out spin–orbit coupling.", "The remaining notes are on the crystal's structure and ground state.", "r²SCAN leaves the 4f electron of trivalent Ce at the Fermi level, which can make an insulator a metal. A partly filled 4f shell has several states in r²SCAN, and a calculation can end in one that is up to 0.1 eV per atom above the lowest."], "structure": {"cell": {"a": 6.014, "b": 3.99, "c": 7.637, "beta": 108.68}, "sites": [["Ce", "2e", 0.2252, 0.25, 0.4319], ["Ce", "2e", 0.2288, 0.25, 0.9323], ["Rh", "2e", 0.6959, 0.25, 0.7987], ["Ir", "2e", 0.6913, 0.25, 0.2975]], "relaxed_in": "r²SCAN", "starting_structure": "a calculated one from the Alexandria database"}, "values": {"mean_charges_e": {"Ce": 1.33, "Rh": -1.16, "Ir": -1.5}, "mean_basin_volumes_Å3": {"Ce": 19.5, "Rh": 22.6, "Ir": 25.2}}, "ground_state": {"method": "r²SCAN", "program": "our DFT code", "energy_above_hull_meV_per_atom": 0, "magnetic_order": "none"}, "run_times": {"this_property": ["Our DFT code, r²SCAN single point with Bader charges (8 atoms, 528 k-points): 76 s on 16 vCPUs (Intel Xeon)."]}}